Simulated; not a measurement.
{"formula": "Sr3In3Sn2", "space_group": "Cmcm", "property": "optical response and colour of a metal", "method": {"name": "r²SCAN", "program": "dft", "known_error": "In our tests on 21 metals, its reflectance near 633 nm missed the measured one by 4 percentage points in the median, but by 19 to 28 in copper, TiN and AuAl₂, and in an earlier test by 38 in VN."}, "notes": ["The spectrum is that of independent particles, without local fields or spin–orbit coupling. The free electrons' damping isn't calculated, but taken as 0.1 eV. The transitions between bands are smeared by 0.1 eV, and their lifetimes, which would smooth peaks and dips, are left out.", "A reflectance is a flat surface's at normal incidence, and the colour is that of its mirror reflection in daylight. They and ε are means over polarisations. The film is free-standing and has that mean ε, and the sunlight is AM1.5G. The sphere is far smaller than the wavelength, and a value for a range is a mean over photon energy.", "The lowest plasmon is taken as the first energy at which ε₁ rises through zero with an ε₂ under 2, or under 5 if that zero is sharp. The strongest peak of energy loss can lie far higher. Over 8 eV ε₁ often grazes zero, so the plasmon can be many eV wide, and another zero could have counted. Its energy hasn't been tested against measurement."], "values": {"unscreened_plasma_energy_of_free_electrons_eV": 2.37, "least_unscreened_plasma_energy_over_polarisations_eV": 1.26, "polarisation_of_plasmon_and_onset": "along a", "lowest_plasmon_eV": 11.06, "interband_onset_eV": null, "reflectance_percent": {"450 nm": 58, "550 nm": 58, "633 nm": 55, "650 nm": 54}, "permittivity_at_633_nm": {"ε1": 5.9, "ε2": 26}, "interband_ε2": {"0.5 eV": 39, "0.75 eV": 27, "1 eV": 21, "1.25 eV": 22, "1.5 eV": 22, "2 eV": 27, "3 eV": 15, "5 eV": 4.3}, "colour_CIELAB": {"L*": 81, "a*": -2, "b*": -1, "C*": 2}, "sunlight_absorbed_by_an_opaque_piece_percent": 45, "daylight_through_a_10_nm_film_percent": 18, "width_of_hyperbolic_range_eV": 0.0, "absorption_of_a_small_sphere_in_water_um2_per_um3": {"400 to 700 nm": 13, "700 to 1350 nm": 4.9}, "mean_interband_ε2_from_800_to_2500_nm": 25}, "structure": {"cell": {"a": 5.14, "b": 11.897, "c": 16.535}, "sites": [["Sr", "4c", 0, 0.149, 0.25], ["Sr", "8f", 0, 0.4227, 0.1113], ["In", "4c", 0, 0.8647, 0.25], ["In", "8f", 0, 0.1211, 0.0337], ["Sn", "8f", 0, 0.2845, 0.6062]], "relaxed_in": "r²SCAN", "starting_structure": "a calculated one from the Alexandria database"}, "ground_state": {"method": "r²SCAN", "program": "dft", "energy_above_hull_meV_per_atom": 84, "magnetic_order": "none"}, "notes_on_the_results": {"notes": ["The free electrons' plasma energy is 2.37 eV (2.8 along a, 1.3 along b and 2.7 along c). The plasmon is given for light polarised along a, where the crystal conducts best. That polarisation's ε₁ first rises through zero at 0.96 eV, but with an ε₂ of 21 that is too damped to count as a plasmon. The lowest zero that is sharp, or has little loss, is the plasmon at 11.06 eV.", "Up to 8 eV, the mean ε₂ of the transitions between bands has a local peak of 27 at 2.0 eV. For light polarised along a, the ε₂ of the transitions between bands is already over 1 at 0.3 eV, the lowest energy that is looked at, so no onset is given. A clear window, in which it stays under 1 just above the plasmon, is looked for only where the plasmon lies under 5 eV.", "At 633 nm, depending on the polarisation, it reflects 50% along a, 59% along b and 54% along c, a contrast of 10 points by the unrounded values.", "The absorption of a small sphere of it in water has no strong, clear peak between 0.5 and 5 eV, but rises to 123 μm² per μm³ by 5 eV. The sphere's plasmon needs ε₁ near −3.5 and a small ε₂.", "From 0.3 eV, the lowest energy that is looked at, to 0.96 eV, ε₁ is negative for one polarisation and positive for another, and that is the widest of several such stretches. But to count as hyperbolic it has to be larger in size than ε₂ in both, and no such range is 0.05 eV wide. Within that stretch it comes nearest at 0.52 eV, where ε is −25 + 49i along a, 17 + 31i along b and −11 + 43i along c."]}, "run_times": {"this_property": ["r²SCAN single point with independent-particle optics (16 atoms, 180 k-points, 264 bands, k·p interpolation between the k-points): 2.8 min on 16 vCPUs (Intel Xeon)."]}}